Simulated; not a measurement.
{"formula": "Ca6SbAs3", "space_group": "Cmc2_1", "property": "spin–orbit splittings at the band edges", "method": {"name": "r²SCAN with spin–orbit coupling", "program": "dft", "known_error": "In our tests on 11 semiconductors with no atom heavier than tellurium, r²SCAN's split-off energies were typically 5% under the measured ones (in Carrier and Wei, arXiv:cond-mat/0403409), while its gaps are usually too narrow, and its spin splittings have had only one test against measurement (Sakano et al., arXiv:1205.3005)."}, "notes": ["The bands, and so the gap, were made self-consistent with spin–orbit coupling, with no atom moved.", "Coordinates of k are in the reciprocal axes of the conventional cell.", "The remaining notes are on the crystal's structure and ground state.", "Without spin–orbit coupling, a narrow gap in r²SCAN+rVV10 of a compound of Sb, Te, Hg or Tl can be too wide as well as too narrow."], "values": {"r²SCAN_gap_without_the_coupling_eV": 1.18, "r²SCAN_gap_with_the_coupling_eV": 1.13, "valence_top_at": "near k = (0, 0, 0.33)", "conduction_bottom_at": "Γ", "valence_spin_splitting_meV": 0, "conduction_spin_splitting_meV": 0, "conduction_spin_splitting_coefficient_α_eV_Å": "under 0.05"}, "structure": {"cell": {"a": 11.137, "b": 14.524, "c": 7.53}, "sites": [["Ca", "4a", 0, 0.0139, 0], ["Ca", "4a", 0, 0.2181, 0.3364], ["Ca", "8b", 0.1659, 0.4769, 0.4245], ["Ca", "8b", 0.1786, 0.2726, 0.9651], ["Sb", "4a", 0, 0.1726, 0.7197], ["As", "4a", 0, 0.3989, 0.152], ["As", "8b", 0.1963, 0.1077, 0.2127]], "relaxed_in": "r²SCAN+rVV10", "starting_structure": "a calculated one from the Alexandria database"}, "ground_state": {"method": "r²SCAN+rVV10", "program": "dft", "energy_above_hull_meV_per_atom": 86, "magnetic_order": "none"}, "notes_on_the_results": {"notes": ["Without the coupling, neither edge is a threefold level that lies clear of the other bands, so no split-off energy is given.", "Spins at the valence edge: the band's two branches lie within 1 meV of each other. The edge lies 0.139 Å⁻¹ from the zone-boundary point k = (0, 0, 0.5), where time reversal makes them meet, and 58 meV higher than the band there. That is more than the splitting, so the edge has been moved by something else, and no linear coefficient describes it.", "Spins at the conduction edge: the band's two branches lie within 1 meV of each other. Near Γ they have no splitting that is linear in k, or one with a coefficient under 0.05 eV Å. The fit gives about 0.040, which is too small to be resolved here."]}, "run_times": {"this_property": ["r²SCAN single point, 2 runs (20 atoms): 28 s (3×3×3 k-mesh) and 44 s (72 k-points) on 4 vCPUs (AMD EPYC).", "r²SCAN single point with band energies, 2 runs (20 atoms, 3×3×3 k-mesh): 19 s (bands at 31 k-points) and 28 s (bands at 47 k-points) on 16 vCPUs (AMD EPYC).", "r²SCAN single point with band energies (20 atoms, 3×3×3 k-mesh, bands at 7 k-points): 31 s on 4 vCPUs (AMD EPYC).", "r²SCAN+SOC single point with band energies (20 atoms, 3×3×3 k-mesh, with a search for the band edges over many further k-points): 2.6 min on 16 vCPUs (AMD EPYC).", "Together these used 61 vCPU-minutes."]}}